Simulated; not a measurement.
{"formula": "MgTi2FeIr2Al2", "space_group": "P-4m2", "property": "altermagnetism and spin splitting", "method": {"name": "r²SCAN", "program": "dft", "known_error": "Its classing of a given order agreed with a second analysis for all 137 antiferromagnets in our tests, so it is as sure as the calculated order and structure."}, "notes": ["In the calculated order, spins are opposed in all of the Fe–Fe pairs at 4.32 Å and in none at 6.10 Å. The real crystal's pattern can be another.", "The values leave out spin–orbit coupling.", "The remaining notes are on the crystal's structure and ground state.", "r²SCAN puts the magnetic metals Cr, Fe and Co too low in energy beside many of their compounds, so one that has been made can seem unstable, most of all where that element is among its competing phases.", "r²SCAN can give a metal moments that are too large, or that the real one lacks, and can choose the wrong order."], "values": {"is_altermagnet": false, "largest_spin_moment_within_a_sphere_μB": 2.23}, "structure": {"cell": {"a": 4.316, "c": 6.178}, "sites": [["Mg", "1a", 0, 0, 0], ["Ti", "2g", 0, 0.5, 0.2642], ["Fe", "1c", 0.5, 0.5, 0.5], ["Ir", "1b", 0.5, 0.5, 0], ["Ir", "1d", 0, 0, 0.5], ["Al", "2g", 0, 0.5, 0.7382]], "relaxed_in": "r²SCAN", "starting_structure": "a calculated one from the Open Quantum Materials Database"}, "ground_state": {"method": "r²SCAN", "program": "dft", "energy_above_hull_meV_per_atom": 51, "magnetic_order": "antiferromagnetic"}, "notes_on_the_results": {"notes": ["It isn't an altermagnet, since a translation takes one spin's atoms to the other's, which makes the two spins' bands the same at every k-point. None of the orders that were searched is one."]}}